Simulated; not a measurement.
{"formula": "Ta2O3(SeO3)2", "space_group": "P2_1/c", "property": "refractive index and optical absorption", "method": {"name": "r²SCAN by independent particles, moved to HSE06's gap, without excitons, local fields, phonons or spin–orbit coupling", "program": "dft", "known_error": "In our tests on 54 crystals with direct gaps over 1.2 eV, it missed the refractive index measured below the gap by 3% on average, while Abbe numbers were about a quarter too high, and absorption near the edge was often only half the measured."}, "notes": ["The onsets share the error of HSE06's gap. In our tests on 35 oxides of early transition metals to which it gave over 4 eV, HSE06's gap was always wider than the measured one, mostly an edge of absorption, by 1.0 eV on average.", "Coordinates of k are in the reciprocal axes of the conventional cell.", "The remaining notes are on the crystal's structure and ground state.", "In a wide-gap oxide of Ti, V, Nb, Ta, Mo or W, the gap in r²SCAN is typically 0 to 15% below the measured edge of absorption, by our tests."], "caution": "Some of these results are doubtful; see the notes after them.", "values": {"refractive_index_at_long_wavelengths": 1.99, "electronic_permittivity": 3.96, "refractive_index_at_589_nm": 2.04, "refractive_index_at_589_nm_by_polarisation": {"along b": 2.03, "along a": 2.04, "perpendicular to the ab plane": 2.06}, "birefringence_at_long_wavelengths": 0.036, "birefringence_at_589_nm": 0.038, "abbe_number": 27, "onset_of_direct_absorption_at_1_per_μm_eV": 4.71, "onset_above_band_gap_eV": 0.05, "onset_of_direct_absorption_at_10_per_μm_eV": 4.86, "direct_absorption_at_589_nm_per_μm": 0, "efficiency_of_an_ideal_solar_cell_0.5_μm_thick_by_direct_absorption_percent": 0.0}, "structure": {"cell": {"a": 7.194, "b": 7.455, "c": 14.436, "beta": 103.2}, "sites": [["Ta", "4e", 0.0529, 0.2032, 0.9317], ["Ta", "4e", 0.3712, 0.0035, 0.6011], ["Se", "4e", 0.1443, 0.6169, 0.8114], ["Se", "4e", 0.443, 0.0674, 0.8367], ["O", "2a", 0, 0, 0], ["O", "2d", 0.5, 0, 0.5], ["O", "4e", 0.0952, 0.5863, 0.6916], ["O", "4e", 0.1201, 0.0972, 0.3474], ["O", "4e", 0.1667, 0.6631, 0.0552], ["O", "4e", 0.2175, 0.1989, 0.5433], ["O", "4e", 0.2842, 0.0601, 0.9066], ["O", "4e", 0.2914, 0.0481, 0.726], ["O", "4e", 0.3861, 0.6433, 0.8283], ["O", "4e", 0.4833, 0.21, 0.3338]], "relaxed_in": "r²SCAN", "starting_structure": "a guess, made by putting other elements into another crystal's structure, and relaxing or resizing it with learned potentials"}, "ground_state": {"method": "r²SCAN", "program": "dft", "energy_above_hull_meV_per_atom": 0, "magnetic_order": "none"}, "notes_on_the_results": {"notes": ["Every transition is moved up by 1.01 eV, which makes the least direct gap 4.71 eV, as in HSE06. The band gap in HSE06 is 4.66 eV, and without phonons nothing is absorbed between the two.", "The transition across r²SCAN's least direct gap, at a point near k = (0.43, 0.29, −0.65), is weak: its Kane energy 2|p|²/m is 0.11 eV, as a mean over polarisations. That is summed over the 2 transitions within about 0.03 eV of the lowest. The first transition at that point whose mean Kane energy is 1 eV or more lies 0.65 eV higher.", "The polarisations' onsets lie close together: their spread, from where one reaches 1 per μm to where all do, is 0.06 eV.", "Up to 12 eV, the mean ε₂, smoothed by 0.1 eV, has a peak of 5.1 at 6.9 eV.", "Spin–orbit coupling, which is left out, narrows the least direct gap by 0.11 eV, and may move the onsets by as much."]}, "run_times": {"this_property": ["HSE06 single point with band energies (52 atoms, 12 k-points, bands at 9 k-points): 1.8 min on 32 vCPUs (Intel Xeon).", "r²SCAN single point with independent-particle optics (52 atoms, 24 k-points, 423 bands, k·p interpolation between the k-points): 97 s on 16 vCPUs (AMD EPYC).", "r²SCAN single point with independent-particle optics (52 atoms, 24 k-points, 1 k-point for the optics, 130 empty bands): 32 s on 16 vCPUs (AMD EPYC).", "Together these used 91 vCPU-minutes."]}}